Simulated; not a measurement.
{"formula": "BaSrSi", "space_group": "Pnma", "property": "relaxed structure and formation energy", "method": {"name": "r²SCAN", "program": "dft", "known_error": "On alloys and other crystals with few anions or none in our tests, it missed measured formation enthalpies by 0.05 eV per atom and volumes by 1.5% on average. Its competing phases and elements may have used one too. Put on one zero, their energies agreed within 0.13 meV per atom in nine of ten, but about one magnetic run in fifty ended in another state."}, "notes": ["A learned potential took the relaxation's first steps, and DFT finished it. No distortion of lower symmetry was looked for, except any that an order of spins or orbitals brings, so the crystal may be unstable against one.", "The hull is built from a list of measured and predicted phases of these elements, in the same method. Most of those were relaxed by a learned potential and then loosely by DFT, which in a few left the potential's cell as it was."], "structure": {"cell": {"a": 8.121, "b": 5.326, "c": 10.083}, "sites": [["Ba", "4c", 0.1496, 0.25, 0.0822], ["Sr", "4c", 0.0128, 0.25, 0.6653], ["Si", "4c", 0.2355, 0.25, 0.4001]], "relaxed_in": "r²SCAN", "before_relaxation": {"source": "a calculated one from the Alexandria database", "space_group": "Pnma", "cell": {"a": 8.11, "b": 5.351, "c": 10.115}, "sites": [["Ba", "4c", 0.1506, 0.25, 0.0826], ["Sr", "4c", 0.0129, 0.25, 0.6658], ["Si", "4c", 0.2343, 0.25, 0.4001]]}}, "values": {"formation_energy_eV_per_atom": -0.413, "energy_above_hull_meV_per_atom": 62, "cohesive_energy_eV_per_atom": 3.25, "band_gap_eV": 0.71, "gap_is_direct": true, "least_direct_gap_eV": 0.71, "density_g_per_cm3": 3.85, "volume_Å3_per_atom": 36.34, "magnetic_order": "none", "dimensions_of_bonding": 3, "is_polar": false, "nearest_neighbours_Å": {"Sr–Si": 3.23, "Ba–Si": 3.28}, "neighbours": {"Ba": "4 Si (1 at 3.28 and 3 at 3.37 Å), 5 Sr (1 at 3.86 and 4 at 3.91 Å) and 2 Ba at 3.97 Å", "Sr": "3 Si (1 at 3.23 and 2 at 3.40 Å) and 5 Ba (1 at 3.86 and 4 at 3.91 Å)", "Si": "3 Sr (1 at 3.23 and 2 at 3.40 Å) and 4 Ba (1 at 3.28 and 3 at 3.37 Å)"}, "lowest_mixture_of_other_formulas": [{"formula": "BaSr3Si2", "space_group": "Pmc2_1", "share_of_atoms": 0.667, "formation_energy_eV_per_atom": -0.465, "structure_is_from": "Alexandria"}, {"formula": "Ba2Si", "space_group": "Pnma", "share_of_atoms": 0.333, "formation_energy_eV_per_atom": -0.448, "structure_is_from": "the Materials Project"}], "energy_above_that_mixture_meV_per_atom": 47}, "notes_on_the_results": {"notes": ["The formation energy is relative to bcc Ba, fcc Sr (ferromagnetic in r²SCAN, unlike the real metal; the moments lower it by about 8 meV per atom) and diamond Si.", "The crystal lies 62 meV per atom above another structure of this formula, one built by analogy with a form of BaCaSi, in space group Pnma too but with its atoms arranged differently. That structure has a formation energy of −0.475 eV per atom and 36.1 Å³ per atom, and is listed with 12 atoms in its primitive cell. On its own mesh of k-points, that structure's gap is 0.1 eV in r²SCAN (a full calculation, which looks between those k-points, may find it up to 1 eV narrower, or closed).", "No moments survive from a start with parallel spins.", "The band gap is direct, at Γ.", "At its size, the gap in r²SCAN is typically 20 to 40% too narrow, by our tests, and can be under half the real one."]}, "run_times": {"relaxation_and_ground_state": ["The learned potential PET-MAD, first guess at the structure, which DFT may not use (12 atoms): 14 s on 4 vCPUs (AMD EPYC).", "r²SCAN single point (12 atoms, 24 k-points, spin-polarised): 21 s on 4 vCPUs (AMD EPYC).", "r²SCAN relaxation, 2 runs (12 atoms): 8 s (90 k-points, 2 steps) and 13 s (54 k-points, 6 steps) on 16 vCPUs (AMD EPYC).", "r²SCAN single point with band energies (12 atoms, 48 k-points, bands at 87 k-points): 10 s on 16 vCPUs (AMD EPYC).", "r²SCAN single point with band energies, 2 runs (12 atoms, 48 k-points): 13 s (bands at 11 k-points) and 16 s (bands at 7 k-points) on 4 vCPUs (AMD EPYC).", "Together these used 13 vCPU-minutes."]}}